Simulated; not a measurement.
{"formula": "Ca3In2Ga", "space_group": "P-3m1", "property": "orbital make-up of the electronic states", "method": {"name": "r²SCAN, with Löwdin's projections of the states", "program": "our DFT code", "known_error": "In our tests on 61 crystals, our DFT code and VASP agreed within 0.05 eV on a centre and 1 point on a share nine times in ten, but another choice of orbitals often changes a share by 10 to 60% of itself, and typically moves a centre by 0.1 eV, or by 0.3 for an early metal's d and 0.7 for a metal's p."}, "notes": ["Our DFT code projects the states on free atoms' orbitals, made orthogonal by Löwdin's method, and our own script averages over energy, so counts and shares are approximate.", "A shell's centre is the mean energy of the middle 80% of its filled states, over all its element's atoms, and its marks are the means around their 10% and 90% points. Its count includes its share of the bonds, so a formally empty shell has one too.", "Energies are from the Fermi level, and states are counted down to −17 eV. A shell may have gaps between its marks, so its centre is a mean and needn't be a level. Weight in a distant band can pull a mark far out, and the centre too.", "Densities of states are of both spins, and are converged to about 5%, except beside narrow peaks and in dips. Those at the Fermi level are averaged over about 0.1 eV, so beside a steep edge they take in its tail.", "The rest of the states lies in shells that aren't named, such as most elements' outer s, or in no orbital, as between the atoms. Most metals' empty p shells aren't projected on, so their neighbours' counts and shares take in part of that weight.", "The empty d shell of Ca is projected on for the shares, and not for the counts.", "The d shell of Ca is wide enough to take in part of the neighbours' states, so its weight at the Fermi level can be too high.", "These states are calculated without spin–orbit coupling, which would split In 5p."], "structure": {"cell": {"a": 5.338, "c": 6.551}, "sites": [["Ca", "1a", 0, 0, 0], ["Ca", "2d", "1/3", "2/3", 0.3453], ["In", "2d", "1/3", "2/3", 0.8419], ["Ga", "1b", 0, 0, 0.5]], "relaxed_in": "r²SCAN", "starting_structure": "a calculated one from the Alexandria database"}, "values": {"filled_shells": {"In 5s": {"electrons_per_atom": 1.6, "centre_eV": -5.34, "lower_mark_eV": -6.8, "upper_mark_eV": -2.5}, "In 5p": {"electrons_per_atom": 2.7, "centre_eV": -1.62, "lower_mark_eV": -4.5, "upper_mark_eV": -0.4}, "Ga 4s": {"electrons_per_atom": 1.6, "centre_eV": -5.77, "lower_mark_eV": -6.9, "upper_mark_eV": -2.9}, "Ga 4p": {"electrons_per_atom": 2.7, "centre_eV": -1.41, "lower_mark_eV": -3.9, "upper_mark_eV": -0.3}}, "states_at_the_fermi_level_per_eV_per_atom": 0.42, "mean_states_per_eV_per_atom_in_ranges_from_the_fermi_level": {"−1.5 to 0 eV": 0.59, "−0.3 to 0 eV": 0.46, "0 to 0.3 eV": 0.42, "0 to 1.5 eV": 0.45}, "shares_at_the_fermi_level_percent": {"Ca 3d": 36, "In 5p": 34, "Ga 4p": 22, "In 5s": 3, "Ga 4s": 1, "the rest": 4}, "states_at_the_fermi_level_per_eV_per_atom_of_its_element": {"Ca 3d": 0.3, "In 5s": 0.042, "In 5p": 0.43, "Ga 4s": 0.036, "Ga 4p": 0.56}}, "ground_state": {"method": "r²SCAN", "program": "our DFT code", "energy_above_hull_meV_per_atom": 35, "magnetic_order": "none"}, "notes_on_the_results": {"notes": ["Within 1.5 eV of the Fermi level the density of states, per eV and atom and averaged over about 0.1 eV, is highest (0.97) at the lower end of that range. Within 1.5 eV of the Fermi level it is lowest (0.41) at +0.40 eV."]}, "run_times": {"this_property": ["Our DFT code, r²SCAN single point with density of states, 2 runs (6 atoms, 384 k-points, 1,960-point k-mesh for the density of states): 11 to 12 s each on 16 vCPUs (AMD EPYC).", "Of these, the runs added for the analysis of the shells (methods run: r²SCAN) used 2.9 vCPU-minutes.", "Of these, the runs added for the analysis of the Fermi level (methods run: r²SCAN) used 3.2 vCPU-minutes.", "A calculation may also rest on runs that weren't added for it."]}}